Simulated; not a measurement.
{"what": "The passage of one Sn atom through monolayer 1H-MoSe₂ with two neighbouring empty Se columns.", "series": ["Metals through monolayer 1H-MoSe₂ with two neighbouring empty Se columns (the metal changes)", "Sn through openings in monolayer 1H-MoSe₂ (the opening changes)"], "method": "Plane-wave PAW DFT in our DFT code, with a smooth cutoff about 450 eV, Gaussian smearing of 0.01 eV, a dipole correction and a search for lower electronic states at each minimum and top. Structures, and every value that names no other method, are from r²SCAN+rVV10 on Γ alone, at its own lattice constant. The values of HSE06+rVV10, rev-vdW-DF2, RPBE are single points at those structures, and not their own minima or saddles. HSE06's rVV10 has our DFT code's own fitted damping. RPBE has no dispersion. Each value under energies includes the change that r²SCAN+rVV10 gave on a Γ-centred 3×3 k-mesh. The periodic cell is neutral, with one guest, and the sheet free-standing, with no substrate, metal film or field. Energies are static, with no zero-point or thermal terms, and with collinear spin and no spin–orbit coupling.", "search": "The learned potential PET-MAD-S 1.6 proposed the structures: it dropped the atom on up to ten spots of each face (or of one, where they're alike) and put it at 16 random places in the sheet, all within 3.1 Å of the defect's middle, and relaxed 12 ways through, of which 1 had its minima relaxed in DFT. The minima and tops given here were then relaxed in r²SCAN+rVV10, with every atom free and the cell fixed, the tops by a climbing elastic band. The atom was also dropped into the widest channel in r²SCAN+rVV10 itself. The path is the lowest over all those hops, which may be joined through copies by symmetry. Hops that looked far lower than the highest weren't climbed. No path was tried on which the atom stays behind in place of one of the sheet's, so a lower route may exist.", "lab_check": "The barriers are unchecked, as we found no measured one for a metal's passage through a known opening. Against related measurements, mostly on supported sheets or bulk crystals, r²SCAN+rVV10 missed two of our marks. Taking a top under the free atom's energy plus 0.3 eV as passable, it gave 4 of 5 reported outcomes (3 of them inferred with DFT's help), but not the only one that was blocked, Au at bilayer silica. For K on graphene it gave a binding 46% (0.46 eV) stronger, and a height just over 7% lower, than those on graphite, against marks of 25% and 7%. It met our marks on 6 bond lengths in graphene's holes (1.2% off on average; 4 are EXAFS fits of N-doped carbon powders) and on adatoms' sites and magnetism (5 of 6 right, but not Co's site).", "known_errors": "The search can miss a lower path or minimum. A second one, with other random starts and twice the effort, moved 5 of 58 random cases' barriers by over 0.1 eV: one down by 0.4 eV (53%), and four up by 8 to 14%. Another learned potential led DFT to a barrier over 0.1 eV lower in 2 of 27 (by 4 to 5%), and to such a deeper minimum in 1 of 28 (by 7% of its binding). Cells about twice as large moved 10 barriers by 0.05 eV on average (1.5% of their mean, but 45% of the smallest), and their binding energies by up to 7%, though the cases that depend most on the k-mesh weren't among them. In 4 cases VASP, on the same structures, differed by up to 0.02 eV in the barrier (at most 8%) and up to 0.13 eV in the binding energy (29% of that one).", "definitions": "A minimum counts if the guest has pulled none of the sheet's atoms from its place and lies within 3.9 Å of the defect's axis, or else only where no other was found. A landing is the lowest such one that an atom dropped from that side relaxed into, which can lie within the sheet, or at which the proposed paths stopped at over 2.2 Å from the middle on that side, if the way from there has the same top. A barrier is the path's top over that landing, so it leaves out the energy to get away again afterwards. The binding energy is the free atom's and the empty sheet's, less that of the deepest minimum that counts, which needn't lie on the path. A height is over the sheet's middle plane, as that lies about the atom. The solid metal is β-Sn.", "empty_sheet": {"cell": "Mo27Se50", "unstrained_lattice_constant_A": 3.304, "faces_are_alike": true, "widest_straight_channel_radius_to_the_nuclei_A": 2.0, "cell_moment_muB": {"r²SCAN+rVV10": 0.0, "HSE06+rVV10": 0.0, "rev-vdW-DF2": 0.0, "RPBE": 0.0}, "highest_filled_and_lowest_empty_level_from_the_upper_vacuum_eV": {"r²SCAN+rVV10": [-5.41, -4.77], "HSE06+rVV10": [-5.7, -4.52]}, "about": "This is the lowest form that was found from starts near the plain cut. One whose atoms have hopped to other sites could be lower.", "largest_move_as_the_opening_relaxed_A": 1.86}, "free_atom_moment_muB": {"r²SCAN+rVV10": 2.0, "HSE06+rVV10": 2.0, "rev-vdW-DF2": 2.0, "RPBE": 2.0}, "outcome": "In r²SCAN+rVV10 the opening holds the atom 2.6 eV more tightly than the perfect sheet does, so getting away costs more than passing.", "energies": {"barrier_from_above_eV": {"r²SCAN+rVV10": 1.44, "HSE06+rVV10": 1.32, "rev-vdW-DF2": 1.35, "RPBE": 1.53}, "binding_energy_eV": {"r²SCAN+rVV10": 3.77, "HSE06+rVV10": 3.98, "rev-vdW-DF2": 3.81, "RPBE": 2.94}, "top_over_the_free_atom_eV": {"r²SCAN+rVV10": -2.33, "HSE06+rVV10": -2.66, "rev-vdW-DF2": -2.46, "RPBE": -1.41}, "deepest_minimum_over_the_solid_metal_eV": {"r²SCAN+rVV10": -0.38}, "top_over_the_solid_metal_eV": {"r²SCAN+rVV10": 1.06}, "deepest_minimum_over_an_adatom_on_the_perfect_sheet_eV": {"r²SCAN+rVV10": -2.65, "HSE06+rVV10": -2.87, "rev-vdW-DF2": -2.7, "RPBE": -2.35}, "top_over_an_adatom_on_the_perfect_sheet_eV": {"r²SCAN+rVV10": -1.21, "HSE06+rVV10": -1.55, "rev-vdW-DF2": -1.35, "RPBE": -0.83}}, "agreement": {"barrier_from_above": "The 4 functionals span 0.21 eV (15% of r²SCAN+rVV10's value), and agree on the sign.", "binding_energy": "The 4 functionals span 1.04 eV (28% of r²SCAN+rVV10's value), and agree on the sign.", "top_over_the_free_atom": "The 4 functionals span 1.25 eV (54% of r²SCAN+rVV10's value), and agree on the sign."}, "rates": {"about": "log₁₀ of the passages a second of an atom at the upper landing, by Arrhenius's law with an assumed, and not calculated, attempt frequency of 10¹³ per second. It leaves out getting away on the far side, and the atom's leaving by easier ways.", "at_100_C": {"r²SCAN+rVV10": -6.4, "HSE06+rVV10": -4.8, "rev-vdW-DF2": -5.2, "RPBE": -7.7, "spread_in_decades": 2.8}, "at_400_C": {"r²SCAN+rVV10": 2.2, "HSE06+rVV10": 3.1, "rev-vdW-DF2": 2.9, "RPBE": 1.5, "spread_in_decades": 1.6}}, "landing_from_above": {"height_A": 2.33, "nearest_neighbours_A": {"Mo": [2.83, 3.01]}, "guest_hirshfeld_moment_muB": 0.0, "guest_bader_charge_e": 0.44, "sheet_bonds_opened": ["Mo–Se from 2.53 to 3.69 Å"], "sheet_bonds_made": ["Mo–Se from 4.20 to 2.57 Å"], "largest_move_of_a_sheet_atom_A": 1.58, "cell_moment_muB": {"r²SCAN+rVV10": 0.0, "HSE06+rVV10": 0.0, "rev-vdW-DF2": 0.0, "RPBE": 0.0}, "highest_filled_and_lowest_empty_level_from_the_upper_vacuum_eV": {"r²SCAN+rVV10": [-5.38, -4.65], "HSE06+rVV10": [-5.65, -4.47]}}, "top_of_the_path": {"height_A": 1.64, "nearest_neighbours_A": {"Mo": [2.65, 2.8, 2.81]}, "guest_hirshfeld_moment_muB": 0.0, "guest_bader_charge_e": 0.22, "sheet_bonds_opened": ["Mo–Se from 2.53 to 4.04 Å", "Mo–Se from 2.53 to 4.36 Å"], "sheet_bonds_made": ["Mo–Se from 3.78 to 2.80 Å", "Mo–Se from 4.20 to 2.61 Å", "Mo–Se from 4.20 to 2.65 Å"], "largest_move_of_a_sheet_atom_A": 1.61, "cell_moment_muB": {"r²SCAN+rVV10": 0.0, "HSE06+rVV10": 0.0, "rev-vdW-DF2": 0.0, "RPBE": 0.0}, "highest_filled_and_lowest_empty_level_from_the_upper_vacuum_eV": {"r²SCAN+rVV10": [-5.25, -4.72], "HSE06+rVV10": [-5.46, -4.64]}, "energy_of_bending_the_sheet_alone_eV": 2.12}, "path": {"about": "From above to below, in r²SCAN+rVV10, without the finer mesh. Energies count from the landing from above, and the images' include the smearing's entropy.", "steps": [{"minimum_eV": 0.0, "height_A": 2.33, "nearest_neighbours_A": {"Mo": [2.83, 3.01]}}, {"hop": "climbed", "top_eV": 0.34, "images_height_A": [2.33, 2.34, 2.35, 2.35, 2.34], "images_eV": [0.0, 0.05, 0.24, 0.34, 0.32], "images_cell_moment_muB": [0, 0, 0, 0, 0]}, {"minimum_eV": 0.32, "height_A": 2.34, "nearest_neighbours_A": {"Mo": [2.85, 2.98]}}, {"hop": "climbed", "top_eV": 1.41, "images_height_A": [2.34, 2.21, 1.89, 1.64, 1.36, 0.88, 0.36, 0.0], "images_eV": [0.32, 0.55, 1.12, 1.41, 1.37, 1.3, 1.14, 1.08], "images_cell_moment_muB": [0.0, 0.0, 0.0, 0.0, 0.0, 0.0, 0.0, 0.0]}, {"minimum_eV": 1.08, "height_A": 0.0, "nearest_neighbours_A": {"Mo": [2.56, 2.59, 2.63]}}, {"hop": "climbed", "top_eV": 1.41, "images_height_A": [0.0, -0.62, -1.2, -1.64, -2.04, -2.34], "images_eV": [1.08, 1.23, 1.34, 1.41, 0.92, 0.32], "images_cell_moment_muB": [0.0, 0.0, 0.0, 0.0, 0.0, 0.0]}, {"minimum_eV": 0.32, "height_A": -2.34, "nearest_neighbours_A": {"Mo": [2.85, 2.98]}}, {"hop": "a copy of another by symmetry", "top_eV": 0.34, "images_height_A": [-2.34, -2.35, -2.35, -2.34, -2.33], "images_eV": [0.32, 0.34, 0.24, 0.05, 0.0], "images_cell_moment_muB": [0, 0, 0, 0, 0]}, {"minimum_eV": 0.0, "height_A": -2.33, "nearest_neighbours_A": {"Mo": [2.83, 3.01]}}], "crosses_this_far_from_the_axis_A": 0.9, "higher_paths_tops_eV": [1.72]}, "structures": {"about": "Cartesian positions in Å, from r²SCAN+rVV10, of the guest and of 24 of the sheet's atoms about its way.", "cell": [[14.866, 8.583, 0.0], [-14.866, 8.583, 0.0], [0.0, 0.0, 17.0]], "empty": ["Mo 2.14 -0.85 0.00", "Se 3.93 -1.35 1.68", "Se 3.93 -1.35 -1.68", "Se -3.90 1.49 1.64", "Se -3.90 1.49 -1.64", "Mo -0.38 -0.86 0.00", "Mo -2.23 2.57 0.00", "Se -2.41 4.35 1.70", "Se -2.41 4.35 -1.70", "Mo 0.11 2.32 0.00", "Se 0.83 0.56 1.72", "Se 0.83 0.56 -1.72", "Mo -0.78 5.26 0.00", "Se 0.81 4.11 1.64", "Se 0.81 4.11 -1.64", "Mo 4.16 2.47 0.00", "Mo -2.32 -3.28 0.00", "Se -0.70 -4.23 1.68", "Se -0.70 -4.23 -1.68", "Mo 0.88 -3.24 0.00", "Se 2.47 -4.24 -1.67", "Mo -3.90 -0.42 0.00", "Se -2.21 -1.35 1.67", "Se -2.21 -1.35 -1.67"], "landing_from_above": ["Sn -0.64 0.99 2.32", "Mo 2.19 -0.79 0.04", "Se 3.98 -1.43 1.71", "Se 3.93 -1.37 -1.65", "Se -3.94 1.47 1.65", "Se -3.90 1.50 -1.63", "Mo -0.35 -0.82 -0.07", "Mo -2.25 2.52 0.06", "Se -2.46 4.35 1.71", "Se -2.44 4.31 -1.66", "Mo 0.27 2.39 0.03", "Se 2.22 1.30 1.51", "Se 0.93 0.64 -1.71", "Mo -0.83 5.28 0.03", "Se 0.76 4.24 1.69", "Se 0.75 4.17 -1.64", "Mo 4.08 2.35 0.08", "Mo -2.34 -3.28 -0.02", "Se -0.73 -4.23 1.66", "Se -0.71 -4.22 -1.67", "Mo 0.86 -3.21 0.02", "Se 2.44 -4.22 -1.66", "Mo -3.91 -0.44 -0.02", "Se -2.19 -1.37 1.65", "Se -2.19 -1.36 -1.70"], "top_of_the_path": ["Sn -0.81 0.74 1.79", "Mo 2.21 -0.71 -0.02", "Se 3.95 -1.42 1.61", "Se 3.93 -1.40 -1.69", "Se -4.06 1.51 1.77", "Se -3.87 1.47 -1.52", "Mo -0.39 -1.55 0.52", "Mo -2.29 2.51 0.18", "Se -2.47 4.39 1.76", "Se -2.42 4.25 -1.61", "Mo 0.54 2.45 0.03", "Se 2.24 1.31 1.57", "Se 2.13 1.29 -1.61", "Mo -0.83 5.27 0.04", "Se 0.81 4.29 1.67", "Se 0.73 4.23 -1.67", "Mo 4.00 2.33 -0.06", "Mo -2.56 -3.32 0.05", "Se -0.71 -4.09 1.66", "Se -0.77 -4.18 -1.63", "Mo 1.06 -3.36 -0.05", "Se 2.55 -4.29 -1.81", "Mo -4.00 -0.40 0.13", "Se -2.61 -1.57 1.95", "Se -2.07 -1.28 -1.36"]}, "run_times": ["relaxation with r²SCAN+rVV10 in our DFT code (3 atoms): 7 s on 8 vCPUs (AMD EPYC).", "starting structures, relaxed by the learned potential PET-MAD-S 1.6 (77 atoms): 75 s on 4 vCPUs (AMD EPYC).", "r²SCAN+rVV10 relaxations in our DFT code, with searches for lower electronic states, 27 runs (77 to 78 atoms): 185 to 1,369 s each on 16 vCPUs (AMD EPYC).", "a search for resting places and paths, by the learned potential PET-MAD-S 1.6 (78 atoms): 961 s on 8 vCPUs (AMD EPYC).", "r²SCAN+rVV10 climbing elastic band in our DFT code, with a search for lower electronic states at its top, 4 runs (78 atoms): 276 to 1,941 s each on 16 vCPUs (AMD EPYC).", "single points in our DFT code, with searches for lower electronic states, by r²SCAN+rVV10, rev-vdW-DF2, RPBE, 4 runs (1 to 78 atoms): 136 to 886 s each on 16 vCPUs (AMD EPYC).", "HSE06+rVV10 single point in our DFT code, started from r²SCAN+rVV10's, with searches for lower electronic states, 4 runs (1 to 78 atoms): 23 to 105 s each on one H200.", "single points in our DFT code, with searches for lower electronic states, by r²SCAN+rVV10 (77 atoms): 429 s on 16 vCPUs (Intel Xeon).", "r²SCAN+rVV10 relaxation of the solid metal in our DFT code (2 atoms): 20 s on 8 vCPUs (AMD EPYC)."]}